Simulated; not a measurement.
{"formula": "La8IrAg2", "space_group": "C2/m", "property": "orbital make-up of the electronic states", "method": {"name": "r²SCAN, with Löwdin's projections of the states", "program": "our DFT code", "known_error": "In our tests on 61 crystals, our DFT code and VASP agreed within 0.05 eV on a centre and 1 point on a share nine times in ten, but another choice of orbitals often changes a share by 10 to 60% of itself, and typically moves a centre by 0.1 eV, or by 0.3 for an early metal's d and 0.7 for a metal's p."}, "notes": ["Our DFT code projects the states on free atoms' orbitals, made orthogonal by Löwdin's method, and our own script averages over energy, so counts and shares are approximate.", "A shell's centre is the mean energy of the middle 80% of its filled states, over all its element's atoms, and its marks are the means around their 10% and 90% points. Its count includes its share of the bonds, so a formally empty shell has one too.", "Energies are from the Fermi level, and states are counted down to −12 eV, or −17 for La 5d. A shell may have gaps between its marks, so its centre is a mean and needn't be a level. Weight in a distant band can pull a mark far out, and the centre too.", "Densities of states are of both spins, and are converged to about 5%, except beside narrow peaks and in dips. Those at the Fermi level are averaged over about 0.1 eV, so beside a steep edge they take in its tail.", "The rest of the states lies in shells that aren't named, such as most elements' outer s, or in no orbital, as between the atoms. Most metals' empty p shells aren't projected on, so their neighbours' counts and shares take in part of that weight.", "The d shell of La is wide enough to take in part of the neighbours' states, so its weight in the filled states and at the Fermi level can be too high.", "The f shell of La is empty in the free atom, so its count is mixed in from other states, and its weight in the filled states and at the Fermi level depends much on the projection.", "These states are calculated without spin–orbit coupling, which would split Ir 5d."], "structure": {"cell": {"a": 19.031, "b": 5.449, "c": 7.017, "beta": 110.53}, "sites": [["La", "4i", 0.0885, 0, 0.443], ["La", "4i", 0.1634, 0, 0.0092], ["La", "4i", 0.2944, 0, 0.6689], ["La", "4i", 0.4794, 0, 0.1952], ["Ir", "2a", 0, 0, 0], ["Ag", "4i", 0.332, 0, 0.2711]], "relaxed_in": "r²SCAN", "starting_structure": "a calculated one from the Alexandria database"}, "values": {"filled_shells": {"La 5d": {"electrons_per_atom": 2.3, "centre_eV": -1.3, "lower_mark_eV": -3.5, "upper_mark_eV": -0.2}, "La 4f": {"electrons_per_atom": 0.1, "centre_eV": -1.17, "lower_mark_eV": -3.6, "upper_mark_eV": -0.1}, "Ir 5d": {"electrons_per_atom": 7.9, "centre_eV": -2.62, "lower_mark_eV": -3.0, "upper_mark_eV": -1.8}, "Ag 4d": {"electrons_per_atom": 9.7, "centre_eV": -5.07, "lower_mark_eV": -5.2, "upper_mark_eV": -5.0}}, "states_at_the_fermi_level_per_eV_per_atom": 0.96, "mean_states_per_eV_per_atom_in_ranges_from_the_fermi_level": {"−1.5 to 0 eV": 1.04, "−0.3 to 0 eV": 1.09, "0 to 0.3 eV": 0.82, "0 to 1.5 eV": 1.5}, "shares_at_the_fermi_level_percent": {"La 5d": 73, "La 4f": 8, "Ir 5d": 3, "Ag 4d": 1, "the rest": 15}, "states_at_the_fermi_level_per_eV_per_atom_of_its_element": {"La 5d": 0.96, "La 4f": 0.11, "Ir 5d": 0.33, "Ag 4d": 0.047}}, "ground_state": {"method": "r²SCAN", "program": "our DFT code", "energy_above_hull_meV_per_atom": 49, "magnetic_order": "none"}, "notes_on_the_results": {"notes": ["Within 1.5 eV of the Fermi level the density of states, per eV and atom and averaged over about 0.1 eV, is highest (2.27) at the upper end of that range. Within 1.5 eV of the Fermi level it is lowest (0.77) at +0.15 eV."]}, "run_times": {"this_property": ["Our DFT code, r²SCAN single point with density of states (11 atoms, 294 k-points, 1,690-point k-mesh for the density of states): 95 s on 16 vCPUs (AMD EPYC)."]}}